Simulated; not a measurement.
{"formula": "Ta4FeNi", "space_group": "P4/mcc", "property": "Bader charges", "method": {"name": "r²SCAN, with Bader's analysis of the density", "program": "our DFT code", "known_error": "In our tests on over 100 crystals, our DFT code's and VASP's mean charges of an element differed by 0.01 e in the median, and by about 0.3 e at most, in perchlorates, where our DFT code's match a calculation with all the electrons."}, "notes": ["A Bader charge is not an oxidation state: in a salt it's usually smaller, and in an alloy it also counts how the atoms share the space.", "Our own script averages the atoms' charges, and gives any maximum of the density on a bond between two like atoms of a non-metal or metalloid to those atoms.", "Electrons between the atoms, as in an electride, count as an atom's unless the density has a maximum there.", "The values leave out spin–orbit coupling.", "The remaining notes are on the crystal's structure and ground state.", "r²SCAN puts the magnetic metals Cr, Fe and Co too low in energy beside many of their compounds, so one that has been made can seem unstable, most of all where that element is among its competing phases.", "r²SCAN can give a metal moments that are too large, or that the real one lacks, and can choose the wrong order."], "structure": {"cell": {"a": 6.179, "c": 4.892}, "sites": [["Ta", "8m", 0.1594, 0.3393, 0], ["Fe", "2a", 0, 0, 0.25], ["Ni", "2c", 0.5, 0.5, 0.25]], "relaxed_in": "r²SCAN", "starting_structure": "a calculated one from the Alexandria database"}, "values": {"mean_charges_e": {"Ta": 0.61, "Fe": -1.17, "Ni": -1.27}, "mean_basin_volumes_Å3": {"Ta": 16.2, "Fe": 14.3, "Ni": 14.3}}, "ground_state": {"method": "r²SCAN", "program": "our DFT code", "energy_above_hull_meV_per_atom": 23, "magnetic_order": "ferromagnetic"}, "run_times": {"this_property": ["Our DFT code, r²SCAN single point with Bader charges (12 atoms, 448 k-points, spin-polarised): 31 s on 16 vCPUs (AMD EPYC)."]}}